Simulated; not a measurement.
{"formula": "AgTaO3", "space_group": "R-3c", "property": "self-trapping of a carrier as a small polaron", "of": {"carrier": "electron"}, "method": {"name": "r²SCAN supercell at one k-point, searched from several distortions in PBEsol, with the carrier's self-interaction avoided by taking its energy from an orbital of the distorted, neutral cell and its forces from a run with a twentieth of it", "program": "VASP 6.6.1, with our DFT code for the permittivities", "known_error": "In 34 cases in oxides and halides, of which only three were free holes, it agreed with measurement on whether a carrier traps itself."}, "notes": ["A starting distortion around a single atom was calculated for Ta, and for no other element.", "The values leave out spin–orbit coupling.", "The remaining notes are on the crystal's structure and ground state.", "r²SCAN puts Cu's and Ag's filled d levels too high, so such a compound's gap is typically 0.8 to 1.5 eV too narrow, and can close."], "values": {"trapping_energy_eV": 0.0}, "structure": {"cell": {"a": 5.522, "c": 13.763}, "sites": [["Ag", "6a", 0, 0, 0.25], ["Ta", "6b", 0, 0, 0], ["O", "18e", 0.442, 0, 0.25]], "relaxed_in": "r²SCAN", "starting_structure": "a calculated one from the Materials Project"}, "ground_state": {"method": "r²SCAN", "program": "our DFT code", "energy_above_hull_meV_per_atom": 0, "magnetic_order": "none"}, "notes_on_the_results": {"notes": ["The supercell has 60 atoms, and its images lie 9.6 Å apart. In that cell, at one mean-value k-point, away from Γ, VASP relaxed two starting distortions with PBEsol, in which none bound the electron, and then the likeliest of them with r²SCAN. In r²SCAN, at that k-point, the undistorted cell's lowest empty orbital is 88% on Ta, 6% on O and 6% on Ag, counting only what lies within spheres about the atoms, which would miss much of it if it is s-like.", "No self-trapped electron was found. From the likeliest starting structure it spread too far to count as localised in both functionals, even when the forces that it exerts on the atoms were artificially increased. So the trapping energy is given as 0. A large polaron, wider than the cell, isn't ruled out."]}, "run_times": {"this_property": ["Our DFT code, r²SCAN DFPT Γ-point phonons, permittivity and Born charges with their ground state (10 atoms, 5×5×5 k-mesh, further k-points of its own for the field's response): 20 s on 16 vCPUs (AMD EPYC).", "Our DFT code, r²SCAN DFPT Γ-point phonons with their ground state (10 atoms, 8×8×8 k-mesh): 35 s on 16 vCPUs (AMD EPYC).", "pydefect, finite-size charge corrections, 2 runs: 2 to 3 s each on 4 vCPUs (AMD EPYC)."]}}